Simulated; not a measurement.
{"formula": "Ga2O3", "space_group": "C2/m", "property": "infrared spectrum", "method": {"name": "r²SCAN, from the harmonic vibrations at Γ and the Born charges", "program": "dft", "known_error": "In our tests of r²SCAN on 200 measured infrared and Raman lines of 41 crystals, half of the frequencies were within 1.6% and nine in ten within 7%, soft ones worst, but no intensity was compared with a measurement."}, "notes": ["By symmetry, the optical modes are 10Ag + 5Bg, seen in Raman spectra alone; and 4Au + 8Bu, seen in infrared spectra alone.", "The lines are at their harmonic, transverse frequencies. Stability away from Γ wasn't calculated. Only some are described one by one, mostly the strongest. Intensities are areas, averaged over directions and for a mole of the formula as it's written. A relative one has the largest as 100, and is null where symmetry forbids the line. Brackets give the direction of the field that is absorbed. Only the main shares of the kinetic energy are given. A line with no motion named may still stretch bonds.", "The remaining notes are on the crystal's structure and ground state.", "The gap in r²SCAN is typically 20 to 30% too narrow, by our tests."], "caution": "Some of these results are doubtful; see the notes after them.", "values": {"infrared_active_lines": 12, "strongest_line_cm-1": 567, "its_intensity_km_per_mol": 665, "total_intensity_km_per_mol": 3209, "highest_polar_longitudinal_frequency_cm-1": 791, "lines": [{"frequency_cm-1": 111, "symmetry": "Ag", "relative_intensity": null, "raman_active": true, "kinetic_energy": "Ga 90%"}, {"frequency_cm-1": 209, "symmetry": "Bu (⊥ b)", "relative_intensity": 38, "raman_active": false, "kinetic_energy": "O 84%, Ga 16%"}, {"frequency_cm-1": 260, "symmetry": "Bu (⊥ b)", "relative_intensity": 24, "raman_active": false, "kinetic_energy": "Ga 57%, O 43%"}, {"frequency_cm-1": 297, "symmetry": "Au (∥ b)", "relative_intensity": 47, "raman_active": false, "kinetic_energy": "O 92%", "motion": "stretches Ga–O"}, {"frequency_cm-1": 428, "symmetry": "Bu (⊥ b)", "relative_intensity": 92, "raman_active": false, "kinetic_energy": "O 86%", "motion": "stretches Ga–O"}, {"frequency_cm-1": 449, "symmetry": "Au (∥ b)", "relative_intensity": 76, "raman_active": false, "kinetic_energy": "O 86%", "motion": "stretches Ga–O"}, {"frequency_cm-1": 567, "symmetry": "Bu (⊥ b)", "relative_intensity": 100, "raman_active": false, "kinetic_energy": "O 87%", "motion": "stretches Ga–O"}, {"frequency_cm-1": 659, "symmetry": "Au (∥ b)", "relative_intensity": 42, "raman_active": false, "kinetic_energy": "O 87%", "motion": "stretches Ga–O"}, {"frequency_cm-1": 686, "symmetry": "Bu (⊥ b)", "relative_intensity": 25, "raman_active": false, "kinetic_energy": "O 95%", "motion": "stretches Ga–O"}, {"frequency_cm-1": 761, "symmetry": "Ag", "relative_intensity": null, "raman_active": true, "kinetic_energy": "O 98%", "motion": "stretches Ga–O"}], "all_absorbing_lines_cm-1": [154, 209, 260, 279, 297, 357, 428, 449, 567, 659, 686, 740], "their_relative_intensities": [1, 38, 24, 4, 47, 19, 92, 76, 100, 42, 25, 15]}, "structure": {"cell": {"a": 12.257, "b": 3.039, "c": 5.808, "beta": 103.8}, "sites": [["Ga", "4i", 0.0905, 0, 0.2948], ["Ga", "4i", 0.3413, 0, 0.1855], ["O", "4i", 0.1642, 0, 0.6091], ["O", "4i", 0.1733, 0, 0.0635], ["O", "4i", 0.4963, 0, 0.7562]], "relaxed_in": "r²SCAN", "starting_structure": "a measured one from the Crystallography Open Database"}, "measured": ["The measured highest Raman-active phonon that isn't an LO mode is 767 cm⁻¹, at room temperature, by Raman scattering, on a single crystal (Kranert et al., Scientific Reports, 2016).", "A measured frequency includes anharmonicity, which a harmonic one leaves out, and a mode that the measurement doesn't see can lie higher."], "ground_state": {"method": "r²SCAN", "program": "dft", "energy_above_hull_meV_per_atom": 0, "magnetic_order": "none"}, "notes_on_the_results": {"notes": ["The measured lines, matched by symmetry and order, are from Kranert et al. (arXiv:1606.07409) and as quoted by Poncé and Giustino (arXiv:2007.14066).", "The second strongest line, at 428 cm⁻¹, is 92% as strong as the strongest, so a small error could make them change places.", "The Born charges, as means over directions and each element's atoms, are 3.09 for Ga and −2.06 for O."]}, "run_times": {"this_property": ["r²SCAN DFPT Γ-point phonons, permittivity and Born charges with their ground state (10 atoms, 96 k-points, 10×10×10 k-mesh for the field's response in a reduced basis): 10 min on 16 vCPUs (AMD EPYC)."]}}